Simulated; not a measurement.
{"formula": "AgB2AsO6", "space_group": "C2/c", "property": "refractive index and optical absorption", "method": {"name": "r²SCAN+rVV10 by independent particles, moved to HSE06's gap, without excitons, local fields, phonons or spin–orbit coupling", "program": "dft", "known_error": "In our tests on 54 crystals with direct gaps over 1.2 eV, it missed the refractive index measured below the gap by 3% on average, while Abbe numbers were about a quarter too high, and absorption near the edge was often only half the measured."}, "notes": ["Local fields would lower the index and the absorption most for light polarised perpendicular to its layers. In our tests on four layered semiconductors, that index less the one within the layers was 0.2 to 0.6 too high, so a large birefringence may be half the real one, and a small one many times too small or of the wrong sign.", "The onsets share the error of HSE06's gap. In our tests on 80 compounds of Cu or Ag, HSE06 missed the measured gap by 0.35 eV on average, and was usually too narrow.", "The remaining notes are on the crystal's structure and ground state.", "r²SCAN+rVV10 puts Cu's and Ag's filled d levels too high, so such a compound's gap is typically 0.8 to 1.5 eV too narrow, and can close."], "structure": {"cell": {"a": 10.097, "b": 10.726, "c": 4.6, "beta": 110.75}, "sites": [["Ag", "4e", 0, 0.0687, 0.25], ["B", "8f", 0.1917, 0.4544, 0.07], ["As", "4e", 0, 0.7279, 0.25], ["O", "8f", 0.0833, 0.3743, 0.0543], ["O", "8f", 0.118, 0.1905, 0.6572], ["O", "8f", 0.2398, 0.4686, 0.824]], "relaxed_in": "r²SCAN+rVV10", "starting_structure": "a calculated one from the Alexandria database"}, "values": {"refractive_index_at_long_wavelengths": 1.77, "electronic_permittivity": 3.14, "refractive_index_at_589_nm": 1.8, "refractive_index_at_589_nm_by_polarisation": {"at 47° from a": 1.76, "along b": 1.8, "at 26° from c": 1.82}, "birefringence_at_long_wavelengths": 0.055, "birefringence_at_589_nm": 0.059, "abbe_number": 40, "onset_of_direct_absorption_at_1_per_μm_eV": 3.88, "onset_above_band_gap_eV": 0.46, "onset_of_direct_absorption_at_10_per_μm_eV": 6.21, "direct_absorption_at_589_nm_per_μm": 0, "efficiency_of_an_ideal_solar_cell_0.5_μm_thick_by_direct_absorption_percent": 0.5}, "ground_state": {"method": "r²SCAN+rVV10", "program": "dft", "energy_above_hull_meV_per_atom": 105, "magnetic_order": "none"}, "notes_on_the_results": {"notes": ["Every transition is moved up by 1.25 eV, which makes the least direct gap 3.45 eV, as in HSE06. The band gap in HSE06 is 3.41 eV, and without phonons nothing is absorbed between the two.", "The transition across r²SCAN+rVV10's least direct gap, at Γ, is weak: its Kane energy 2|p|²/m is 0.08 eV, as a mean over polarisations. The first transition at that point whose mean Kane energy is 1 eV or more lies 2.74 eV higher.", "Direct absorption that is under 1 per μm, but can still matter in a thick piece, begins at the least direct gap of 3.45 eV.", "Some polarisation reaches 1 per μm at 3.56 eV, and at 4.77 eV all of them do, a spread of 1.21 eV. The first polarisation lies along a and the last at 43° from c, 69° apart. In between, the strongest absorption falls back to 1.7 per μm, at 4.43 eV.", "Up to 10 eV, the mean ε₂, smoothed by 0.1 eV, has peaks of 0.59 at 5.1 eV, 1.6 at 6.7 eV and 2.1 at 8.2 eV."]}, "run_times": {"this_property": ["HSE06 single point with band energies (20 atoms, 45 k-points, bands at 5 k-points): 24 s on 16 vCPUs (Intel Xeon).", "r²SCAN+rVV10 single point with independent-particle optics (20 atoms, 81 k-points, 130 bands, k·p interpolation between the k-points): 20 s on 16 vCPUs (AMD EPYC).", "r²SCAN+rVV10 single point with independent-particle optics (20 atoms, 81 k-points, 1 k-point for the optics, 28 empty bands): 15 s on 16 vCPUs (AMD EPYC).", "Together these used 16 vCPU-minutes."]}}